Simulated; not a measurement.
{"material": "amorphous SiO₂/largely crystalline HfO₂ with an oxide layer of 75% Mg and 25% Li", "family": "dipole layers between amorphous silica and largely crystalline hafnia", "design": {"dopant": "Mg", "codopant": "Li", "share": 25}, "added_cations_1e14_per_cm2": {"Li": 1.81, "Mg": 5.44}, "method": "Learned potentials made this structure. NEP89 quenched the two films, and PET-MAD relaxed them, and then, with every mass set to 25 u, melted the middle of the stack at 5000 K, held it at 3200 K for 4.5 ps, cooled it to 1400 K in 9 ps and then to 100 K, and relaxed it. r²SCAN at 500 eV (PAW, Γ point, dipole correction) then relaxed it for up to 12 steps, towards 0.12 eV/Å. Atoms tagged 0 stayed where the potentials put them, and those tagged 2 moved as one body. The undoped stacks' and crystalline oxides' values were calculated beforehand in the DFT code, with the same PAW files. A threshold shift is the vacuum step of a blank, which is the same stack with a layer of HfO₂, less this stack's.", "check_against_measurements": "This method missed its check: for six elements, differences between mean shifts were 0.32 V off, where 0.25 was allowed and predicting no change gives 0.44. That supports a large change's direction, and not its size. The other quantities are unchecked. No measured shift was compared for Li.", "limits": "There is no silicon channel, gate metal or fixed charge, and the layer was put at the interface by hand. The potentials have no explicit long-range electrostatics. PET-MAD's energies favour large dipoles more than r²SCAN's do, so it probably exaggerates differences between layers. The slab's free faces can set its gap. The melt's height is fixed by an assumed volume for each oxide, which the added thickness mostly repeats.", "note": "This is one small glass. Its step scatters from glass to glass by 0.6 to 1.2 V, depending on the layer, so only the mean of many is a prediction. A state's shares are as the DFT code divides it among the atoms, and another division would give other shares.", "zero_of_the_shifts": "The blank only adds HfO₂ to HfO₂, which should shift nothing, yet its vacuum step lies 0.26 ± 0.05 V from that of the stack with no layer, for an unknown cause. So the zero of these shifts is unsure by about that much, and those from the blank were mostly more negative than the measured ones.", "threshold_shift_of_all_cells_V": {"mean": -0.521, "standard_error": 0.086, "cells": 126, "mean_from_the_stack_with_no_layer": -0.262}, "r2SCAN": {"vacuum_step_hafnia_less_silica_eV": -1.54, "slab_gap_eV": 4.129, "highest_filled_state_shares": {"Si": 0.04, "O": 0.94, "Hf": 0.0, "Mg": 0.02, "Li": 0.0}, "lowest_empty_state_shares": {"Si": 0.0, "O": 0.39, "Hf": 0.61, "Mg": 0.0, "Li": 0.0}, "threshold_shift_V": 0.689, "largest_force_left_eV_per_angstrom": 0.08, "dopants": {"Li": {"effective_coordination_number": 3.59, "oxygen_bond_angstrom": 1.961, "share_of_its_oxygens_on_Si": 0.62, "share_of_its_oxygens_on_Hf": 0.5}, "Mg": {"effective_coordination_number": 3.89, "oxygen_bond_angstrom": 1.986, "share_of_its_oxygens_on_Si": 0.58, "share_of_its_oxygens_on_Hf": 0.63}}, "Si_O_Si_bridges": 38, "oxygens_on_one_Si": 20, "O_O_bonds": 0}, "structure_from_the_learned_potentials": {"cell_angstrom": [10.5, 10.5, 28.0], "elements": "Si O Si O O O O O O Si O O O O Si Si O Si O Si O O O O Si O Si Si O O Si O O Si Si Si O O O Si O Si O O O Si Si Si Si O O O O O O O O O O O Si Si O O Si O O Si O O O O O O O Hf Hf O O Hf O O O Hf O O Hf O Hf O O Hf O Hf O O Hf Hf O O Hf O O Hf O O O O Hf Hf Hf O O O O O Hf O Hf O O O O O O O O Hf Hf O O O Hf Hf Hf O O O O O O Hf Hf O Mg O Li Mg O Mg Li O O Mg Mg O Mg O O", "tags": "000101000011010100011110011110011111011001010010000110010001110111100011112121111121212121212111112212112121222211122122222112111221221212221222111111111111111", "positions_angstrom": [[9.522, 5.212, 6.557], [1.116, 10.161, 7.768], [8.882, 2.516, 6.55], [1.363, 1.846, 12.374], [2.77, 6.05, 5.725], [10.154, 3.792, 16.82], [8.828, 3.955, 5.773], [6.67, 3.954, 9.123], [2.35, 8.626, 5.842], [1.227, 9.735, 6.178], [2.732, 6.822, 11.97], [8.442, 9.072, 17.84], [7.623, 1.512, 6.283], [4.356, 8.239, 10.271], [9.323, 7.994, 6.497], [3.368, 4.452, 9.309], [2.025, 3.406, 5.462], [4.542, 7.228, 9.008], [2.175, 1.933, 7.513], [1.595, 1.494, 13.942], [8.269, 0.905, 10.747], [0.123, 1.141, 9.431], [3.334, 3.869, 15.933], [5.944, 7.46, 8.189], [6.15, 8.318, 6.809], [3.068, 4.132, 13.27], [1.126, 6.916, 11.878], [9.977, 7.881, 9.629], [2.683, 0.552, 9.812], [8.635, 5.38, 7.925], [1.447, 2.0, 6.056], [9.627, 9.378, 10.084], [6.224, 2.354, 11.087], [8.612, 0.193, 17.456], [10.059, 3.596, 15.192], [9.196, 5.544, 11.354], [1.71, 0.561, 5.335], [4.25, 3.107, 9.569], [4.91, 7.985, 12.911], [3.375, 7.465, 6.293], [9.518, 6.581, 5.714], [6.937, 1.018, 11.704], [7.717, 8.217, 6.389], [4.377, 5.737, 9.588], [3.365, 7.484, 7.918], [2.111, 4.739, 6.438], [3.734, 3.296, 14.413], [8.258, 4.146, 8.9], [6.875, 0.624, 7.449], [3.033, 4.495, 7.734], [9.944, 7.774, 8.003], [5.773, 10.417, 11.699], [7.49, 1.109, 13.248], [5.924, 9.937, 6.902], [8.842, 2.826, 8.148], [0.896, 7.659, 10.426], [4.935, 7.755, 5.838], [0.576, 4.932, 6.937], [10.242, 9.147, 5.808], [8.98, 6.845, 10.383], [9.16, 0.325, 9.535], [5.778, 2.703, 9.57], [5.98, 1.523, 8.442], [8.416, 5.724, 12.742], [3.76, 8.07, 11.809], [8.907, 4.274, 10.391], [0.517, 7.629, 13.222], [1.67, 0.915, 8.665], [10.326, 1.927, 6.178], [8.086, 10.448, 8.294], [2.08, 4.367, 10.182], [3.209, 1.714, 14.288], [10.077, 0.877, 17.477], [5.65, 6.394, 18.13], [1.397, 4.672, 22.661], [1.477, 8.685, 15.136], [8.402, 6.117, 21.13], [0.15, 5.057, 14.77], [1.247, 10.455, 14.2], [9.976, 7.673, 17.436], [8.568, 3.212, 14.778], [1.448, 1.216, 19.121], [6.645, 2.281, 20.655], [10.413, 2.578, 18.539], [1.39, 2.228, 22.598], [5.334, 8.905, 17.568], [3.145, 3.524, 22.237], [8.813, 6.376, 16.285], [6.647, 3.531, 22.241], [1.691, 3.616, 18.255], [4.9, 9.922, 22.657], [3.204, 2.25, 18.577], [10.144, 7.524, 20.64], [3.988, 7.456, 16.671], [8.545, 3.384, 18.847], [0.562, 6.143, 18.013], [9.296, 6.775, 14.363], [4.731, 0.112, 16.656], [6.65, 10.251, 20.844], [8.402, 9.929, 22.655], [6.635, 2.564, 18.549], [3.15, 4.995, 20.845], [3.312, 5.818, 17.627], [6.839, 7.826, 18.624], [10.146, 10.25, 20.834], [4.92, 1.057, 19.011], [3.144, 2.274, 20.649], [3.523, 9.158, 15.59], [4.9, 0.866, 21.135], [10.15, 8.778, 22.223], [1.397, 0.862, 21.122], [10.138, 2.278, 20.643], [5.379, 3.307, 14.558], [6.893, 4.026, 16.977], [8.366, 6.557, 18.876], [8.398, 2.236, 22.607], [4.9, 6.113, 21.134], [2.227, 6.831, 15.6], [3.151, 8.776, 22.227], [6.66, 7.529, 20.648], [3.153, 7.522, 20.645], [3.152, 10.247, 20.837], [4.894, 4.674, 22.665], [3.033, 1.003, 17.039], [8.07, 0.423, 15.949], [1.399, 7.481, 22.593], [5.989, 1.707, 16.796], [1.626, 5.122, 16.717], [5.047, 4.727, 16.872], [8.409, 7.485, 22.606], [6.649, 5.002, 20.852], [7.662, 7.93, 14.136], [8.398, 0.87, 21.129], [1.399, 6.108, 21.126], [6.933, 2.089, 15.007], [4.892, 2.231, 22.611], [4.791, 3.622, 18.554], [4.905, 7.482, 22.604], [8.399, 4.679, 22.662], [10.148, 4.996, 20.841], [7.87, 0.857, 18.753], [6.655, 8.779, 22.233], [10.145, 3.525, 22.233], [1.4, 9.922, 22.648], [7.527, 9.815, 14.406], [10.005, 8.357, 15.451], [4.391, 10.291, 10.308], [4.621, 10.039, 13.319], [0.318, 5.471, 11.794], [8.541, 4.937, 17.606], [1.37, 0.081, 17.636], [3.042, 9.5, 12.142], [5.689, 0.142, 14.828], [6.081, 6.894, 13.886], [1.665, 0.189, 11.406], [5.152, 6.372, 15.527], [1.755, 3.788, 11.921], [0.681, 2.48, 14.843], [1.173, 8.812, 17.163]]}, "structure_after_r2SCAN": {"cell_angstrom": [10.5, 10.5, 28.0], "elements": "Si O Si O O O O O O Si O O O O Si Si O Si O Si O O O O Si O Si Si O O Si O O Si Si Si O O O Si O Si O O O Si Si Si Si O O O O O O O O O O O Si Si O O Si O O Si O O O O O O O Hf Hf O O Hf O O O Hf O O Hf O Hf O O Hf O Hf O O Hf Hf O O Hf O O Hf O O O O Hf Hf Hf O O O O O Hf O Hf O O O O O O O O Hf Hf O O O Hf Hf Hf O O O O O O Hf Hf O Mg O Li Mg O Mg Li O O Mg Mg O Mg O O", "tags": "000101000011010100011110011110011111011001010010000110010001110111100011112121111121212121212111112212112121222211122122222112111221221212221222111111111111111", "positions_angstrom": [[9.522, 5.212, 6.557], [1.116, 10.161, 7.768], [8.882, 2.516, 6.55], [1.509, 1.962, 12.267], [2.77, 6.05, 5.725], [10.38, 3.95, 16.62], [8.828, 3.955, 5.773], [6.67, 3.954, 9.123], [2.35, 8.626, 5.842], [1.227, 9.735, 6.178], [2.784, 6.811, 11.867], [8.769, 9.183, 17.624], [7.623, 1.512, 6.283], [4.383, 8.27, 10.234], [9.323, 7.994, 6.497], [3.361, 4.488, 9.301], [2.025, 3.406, 5.462], [4.542, 7.228, 9.008], [2.175, 1.933, 7.513], [1.839, 1.628, 13.816], [8.289, 1.029, 10.635], [0.127, 1.196, 9.358], [3.604, 3.917, 15.718], [5.944, 7.46, 8.189], [6.15, 8.318, 6.809], [3.313, 4.205, 13.069], [1.189, 6.968, 11.753], [9.982, 7.94, 9.608], [2.68, 0.518, 9.817], [8.635, 5.38, 7.925], [1.447, 2.0, 6.056], [9.646, 9.434, 10.078], [6.157, 2.345, 11.068], [8.929, 0.291, 17.223], [10.347, 3.743, 15.002], [9.162, 5.62, 11.328], [1.71, 0.561, 5.335], [4.219, 3.13, 9.562], [5.093, 7.865, 12.785], [3.375, 7.465, 6.293], [9.518, 6.581, 5.714], [6.998, 1.066, 11.632], [7.717, 8.217, 6.389], [4.403, 5.741, 9.591], [3.365, 7.484, 7.918], [2.111, 4.739, 6.438], [3.997, 3.36, 14.192], [8.258, 4.146, 8.9], [6.875, 0.624, 7.449], [3.033, 4.495, 7.734], [9.944, 7.774, 8.003], [5.923, 10.38, 11.699], [7.676, 1.252, 13.105], [5.924, 9.937, 6.902], [8.842, 2.826, 8.148], [0.935, 7.672, 10.305], [4.935, 7.755, 5.838], [0.576, 4.932, 6.937], [10.242, 9.147, 5.808], [8.97, 6.928, 10.376], [9.189, 0.371, 9.487], [5.749, 2.716, 9.55], [5.98, 1.523, 8.442], [8.318, 5.825, 12.694], [3.869, 8.016, 11.786], [8.888, 4.332, 10.393], [0.653, 7.799, 13.054], [1.67, 0.915, 8.665], [10.326, 1.927, 6.178], [8.086, 10.448, 8.294], [2.049, 4.499, 10.144], [3.47, 1.788, 14.066], [10.38, 0.999, 17.233], [6.136, 6.352, 17.746], [1.698, 4.758, 22.372], [1.767, 8.802, 14.922], [8.703, 6.203, 20.842], [0.425, 5.209, 14.574], [1.436, 10.593, 14.022], [10.329, 7.787, 17.288], [8.922, 3.303, 14.469], [1.752, 1.349, 18.84], [6.946, 2.367, 20.366], [10.709, 2.708, 18.281], [1.691, 2.315, 22.309], [5.65, 8.897, 17.279], [3.447, 3.61, 21.948], [9.069, 6.532, 16.134], [6.948, 3.617, 21.952], [1.986, 3.746, 17.981], [5.201, 10.009, 22.368], [3.497, 2.389, 18.282], [10.445, 7.61, 20.351], [4.393, 7.504, 16.211], [8.816, 3.515, 18.626], [0.98, 6.278, 17.763], [9.518, 6.946, 14.234], [5.036, 0.188, 16.513], [6.951, 10.337, 20.555], [8.704, 10.015, 22.366], [6.948, 2.666, 18.298], [3.451, 5.081, 20.556], [3.724, 5.944, 17.245], [7.17, 7.848, 18.314], [10.448, 10.336, 20.544], [5.193, 1.116, 18.728], [3.446, 2.36, 20.36], [3.84, 9.277, 15.265], [5.201, 0.952, 20.846], [10.451, 8.864, 21.934], [1.699, 0.949, 20.833], [10.44, 2.364, 20.354], [5.636, 3.422, 14.385], [7.275, 3.99, 16.576], [8.738, 6.644, 18.664], [8.699, 2.322, 22.318], [5.201, 6.2, 20.845], [2.56, 6.947, 15.266], [3.452, 8.862, 21.938], [6.961, 7.615, 20.36], [3.455, 7.609, 20.356], [3.453, 10.333, 20.548], [5.195, 4.761, 22.376], [3.328, 1.106, 16.775], [8.368, 0.558, 15.734], [1.7, 7.567, 22.304], [6.266, 1.784, 16.593], [1.981, 5.251, 16.43], [5.422, 4.749, 16.482], [8.711, 7.571, 22.316], [6.95, 5.088, 20.562], [7.926, 8.097, 13.954], [8.699, 0.956, 20.84], [1.7, 6.195, 20.838], [7.243, 2.253, 14.858], [5.194, 2.318, 22.322], [5.133, 3.722, 18.238], [5.206, 7.568, 22.314], [8.7, 4.766, 22.373], [10.45, 5.082, 20.552], [8.187, 0.967, 18.513], [6.956, 8.865, 21.944], [10.446, 3.611, 21.944], [1.702, 10.009, 22.359], [7.752, 9.972, 14.199], [10.31, 8.454, 15.317], [4.458, 10.296, 10.322], [4.804, 9.937, 13.353], [0.272, 5.578, 11.799], [8.784, 5.044, 17.368], [1.678, 0.224, 17.359], [3.178, 9.439, 12.201], [5.966, 0.225, 14.699], [6.553, 6.812, 13.427], [1.809, 0.184, 11.508], [5.562, 6.358, 15.143], [1.849, 3.882, 11.876], [1.045, 2.664, 14.771], [1.52, 8.939, 16.937]]}, "run_times": ["melt and quench of 2 cells with the learned potential PET-MAD, 64 runs (159 atoms): 2,486 to 4,878 s each on 4 vCPUs (AMD EPYC, Intel Xeon).", "r²SCAN relaxation, 127 runs (159 atoms): 87 to 1,360 s each on 16 vCPUs (AMD EPYC, Intel Xeon).", "HSE06 single point, 4 runs (159 atoms): 569 to 758 s each on 16 vCPUs (Intel Xeon)."]}